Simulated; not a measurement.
{"film": "amorphous In₂O₃", "defect": "an oxygen vacancy", "method": "Plane-wave PAW DFT in VASP 6.6.1, with the potentials In_d, Ga_d_GW, Zn, O and H, at 450 eV, in a periodic amorphous cell of about 72 metal atoms, made self-consistent at the one k-point (¼, ¼, ¼). Each run begins with a rough one in PBEsol, which in a charged cell gives a BRMIX warning, as it starts from neutral atoms. Every run is a single point at a structure that r²SCAN relaxed in our DFT code, in a cell that a learned potential had quenched. A defect's structure is a minimum from a search about one site. It needn't be the lowest there, nor its charge the stable one. The cell has one defect for about 100 O, and a uniform background cancels any charge. Its O are matched to the perfect film's by the least movement, which also names any vacant site, and a distance from the defect is from the nearest of that site and its H. r²SCAN and LAK are meta-GGAs, and HSE06 is a screened hybrid. A quadrupole coupling, as NMR sees it, is C_Q = eQV_zz/h, where V_zz is the largest principal value in size of the electric field gradient at the nucleus, with the atoms at rest and no spin. η is that tensor's asymmetry, from 0 to 1, and near 1 the sign of C_Q means little. Q is 2.85783 for ²H, −25.58 for ¹⁷O, 772 for ¹¹⁵In, 107 for ⁷¹Ga and 122 for ⁶⁷Zn, in mb (Pyykkö, Mol. Phys. 116, 1328, 2018), the last good to 8%. The cores are frozen, so their polarisation is left out. The atoms described are any H, any hydroxyl's O, the nearest metal to any H on metal and, where electrons are trapped, the nearby metal or pair of metals whose spheres gain most s electrons in r²SCAN. Beside an H, those must also match the metals that hold the electrons in our DFT code. If that leaves no O or no metal, the most changed one is added, which is that within 4 Å whose 1s level the defect moves most, up or down. In, Ga and Zn count as bonded to O within 2.65, 2.35 and 2.5 Å, and to H within 2.45, 2.2 and 2.25, and H to O within 1.3.", "film's_making": "The film is modelled by 7 cubic, periodic and stoichiometric cells of 180 atoms, with no surface and no hydrogen of their own. A learned potential cooled each from a melt, at 30 K/ps from 1,900 to 700 K, at no pressure. Most compositions were cooled more slowly, but those like this one then tend to crystallise. 5 more of this film's cells were dropped for beginning to crystallise. r²SCAN relaxed the cells to zero pressure, though a cube keeps a shear stress of about 1 GPa, and aged them: it put a vacancy (neutral, and +2) or a proton at each O, or a hydride beside each metal atom, relaxed, undid that and relaxed again, and kept any form that was over 0.04 eV lower with no O–O or metal–metal bond. A wider search can still find lower ones. A sputtered or ALD film isn't made so, and its structure may differ.", "known_errors": "Against PySCF's r²SCAN with all electrons in 11 small molecules, the gradients at In, Ga and Zn were on average 10 to 12% too small with the usual potentials, and 2 to 4% with semicore ones, which free the next s and p shells. With either they were about 4% too small at O, and 3% too large at H. In four cells of amorphous InGaZnO₄, semicore potentials raised In's by 10%, Ga's by 9% and Zn's by 4%. No value here is corrected for that. In five defects' cells with the usual potentials, a cutoff of 600 eV or four k-points moved an element's in r²SCAN by under 1% on average. No larger cell was tried, and no second code has repeated a film.", "lab_check": "Against seven measured couplings of Zn, Ga and O in crystalline oxides and hydroxides, r²SCAN's median miss was 20%, which misses our bar of 15%, LAK's 20% and HSE06's 18%. r²SCAN's were 20 to 26% too small at three Ga, 43% at the one Zn, and up to 17% too large at three O. With semicore potentials, which we tried afterwards, its median miss was 18%. We found none at In or H, or in a film.", "series": "Quadrupole couplings: oxygen vacancies in amorphous In₂O₃", "cell": {"name": "cell 7, site 129", "atoms_with_no_defect": "In72 O108", "side_Å": 13.59, "film's_density_g/cm³": 6.77}, "charge": "+2", "metals_about_the_vacant_site_in_the_perfect_film": "In4", "atoms_within_4_Å_of_the_defect_or_described_below,_by_their_numbers_in_this_cell,_xyz_in_Å": "the vacant site: 0.00 0.00 0.00; O 77: 1.48 -0.89 1.20; In 9: -0.39 -0.57 2.13; O 145: -2.04 -1.06 -1.09; In 2: 2.45 0.70 0.28; In 27: -2.39 1.02 -0.52; O 89: -2.30 0.04 1.44; In 11: -0.47 -2.52 -1.07; O 87: 1.37 2.44 0.40; O 104: -0.98 -2.50 1.01; O 148: -1.07 1.99 -1.78; O 129: 1.05 -1.60 -2.28; O 150: -1.59 2.89 0.83; O 102: -0.15 1.16 3.20; In 26: -0.24 3.54 -0.60; In 49: -3.05 -1.96 0.79; O 169: 3.57 0.20 -1.30; O 75: 1.60 1.57 -3.10; O 146: 1.39 -3.58 -0.43; In 24: -0.38 1.45 -3.60; In 4: 2.34 -2.84 1.34", "about_this_form": ["The film doesn't go back once this defect is undone, so its changes include a lasting rearrangement."], "nuclei": [{"nucleus": "¹⁷O of atom 77", "is": "the most changed O within 4 Å", "neighbours_(and_how_many_O_each_metal_has)": "In at 2.07 Å (4 O), In at 2.11 Å (5 O), In at 2.14 Å (5 O)", "from_the_defect_Å": 2.1, "in_the_perfect_film": "In at 2.07 Å (5 O), In at 2.14 Å (5 O), In at 2.16 Å (6 O)", "moved_from_there_Å": 0.63, "in_the_perfect_film_in_r²SCAN": {"C_Q_MHz": 5.07, "η": 0.23}, "C_Q_MHz": {"r²SCAN": 5.99, "LAK": 5.48, "HSE06": 6.32}, "η": {"r²SCAN": 0.09, "LAK": 0.09, "HSE06": 0.09}}, {"nucleus": "¹¹⁵In of atom 2", "is": "the most changed metal within 4 Å", "neighbours": "O at 2.00, 2.05, 2.07 and 2.19 Å; nearest metal In at 3.13 Å", "from_the_defect_Å": 2.56, "in_the_perfect_film": "O at 2.03, 2.09, 2.14, 2.17 and 2.46 Å; nearest metal In at 3.22 Å", "moved_from_there_Å": 0.4, "in_the_perfect_film_in_r²SCAN": {"C_Q_MHz": 275, "η": 0.34}, "C_Q_MHz": {"r²SCAN": 285, "LAK": 282, "HSE06": 302}, "η": {"r²SCAN": 0.64, "LAK": 0.65, "HSE06": 0.66}}], "other_atoms_within_4_Å": {"columns": "the atom (and its neighbours), its distance from the defect in Å, C_Q in MHz in the perfect film in r²SCAN, the same here in r²SCAN, LAK and HSE06, and η here in r²SCAN", "rows": ["In 9 (5 O, was 6 O) 2.24 -100 163 160 174 0.34", "O 145 (In4) 2.54 1.34 -1.78 -1.62 -1.92 0.65", "In 27 (6 O) 2.65 119 177 176 185 0.65", "O 89 (In4) 2.71 2.25 2.79 2.66 2.88 0.58", "In 11 (6 O) 2.78 -224 183 180 191 0.35", "O 87 (In3) 2.82 6.59 6.58 6.11 6.91 0.43", "O 104 (In4) 2.87 -2.15 1.13 1.09 -1.23 0.97", "O 148 (In3) 2.88 4.33 5.63 5.07 6.00 0.46", "O 129 (In4) 2.97 -1.91 -1.83 -1.66 -1.97 0.35", "O 150 (In4) 3.40 -1.62 -2.12 -1.90 -2.27 0.29", "O 102 (In3) 3.41 5.55 5.75 5.23 6.09 0.15", "In 26 (5 O) 3.60 247 -209 -207 -220 0.73", "In 49 (6 O) 3.71 260 275 273 289 0.45", "O 169 (In3) 3.80 4.35 4.12 3.71 4.41 0.91", "O 75 (In3) 3.83 5.55 5.46 4.95 5.78 0.28", "O 146 (In4) 3.86 -1.72 -1.98 -1.86 -2.08 0.50", "In 24 (4 O) 3.90 259 282 276 296 0.82", "In 4 (5 O) 3.92 78 188 186 196 0.53"]}, "run_times": ["r²SCAN ground state, with core levels and field gradients, in VASP, 2 runs (179 to 180 atoms): 506 to 815 s each on 16 vCPUs (AMD EPYC, Intel Xeon).", "LAK ground state, with core levels and field gradients, in VASP (179 atoms): 1,112 s on 16 vCPUs (AMD EPYC).", "HSE06 ground state, with core levels and field gradients, in VASP (179 atoms): 3,335 s on 16 vCPUs (Intel Xeon)."]}